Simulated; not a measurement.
{"formula": "K2GeAs2", "space_group": "Ibam", "property": "relaxed structure and formation energy", "method": {"name": "r²SCAN+rVV10", "program": "dft", "known_error": "On compounds with a large volume per atom in our tests, it missed measured formation enthalpies by 0.06 eV per atom and volumes by 1.7% on average. Its competing phases and elements may have used any of our builds. Put on one zero, their energies agreed within 0.13 meV per atom in nine of ten, but about one magnetic run in fifty ended in another state."}, "notes": ["A learned potential took the relaxation's first steps, and DFT finished it. No distortion of lower symmetry was looked for, except any that an order of spins or orbitals brings, so the crystal may be unstable against one.", "The hull is built from a list of measured and predicted phases of these elements, in the same method. Most of those were relaxed by a learned potential and then loosely by DFT, which in a few left the potential's cell as it was.", "The formation energy is relative to bcc K, diamond Ge and grey As.", "Our list of phases has no other structure of this formula, so none was compared."], "caution": "Some of these results are doubtful; see the notes after them.", "values": {"formation_energy_eV_per_atom": -0.514, "energy_above_hull_meV_per_atom": 0, "cohesive_energy_eV_per_atom": 2.92, "band_gap_eV": 1.09, "gap_is_direct": false, "least_direct_gap_eV": 1.17, "density_g_per_cm3": 3.31, "volume_Å3_per_atom": 30.18, "magnetic_order": "none", "dimensions_of_bonding": 3, "is_polar": false, "nearest_neighbours_Å": {"Ge–As": 2.46, "K–As": 3.37}, "neighbours": {"K": "6 As at 3.37 to 3.57 Å and 2 Ge at 3.41 Å", "Ge": "4 As at 2.46 Å [GeAs₄ tetrahedron, angles 97 to 121°]", "As": "2 Ge at 2.46 Å (83° apart) and 6 K at 3.37 to 3.57 Å"}, "shortest_distances_of_other_pairs_Å": {"Ge–Ge": 3.26, "K–K": 4.0}, "lowest_mixture_of_other_formulas": [{"formula": "K2Ge3As3", "space_group": "Pnnm", "share_of_atoms": 0.457, "formation_energy_eV_per_atom": -0.388}, {"formula": "KAs", "space_group": "P2_12_12_1", "share_of_atoms": 0.286, "formation_energy_eV_per_atom": -0.592, "structure_is_from": "the Materials Project"}, {"formula": "K5GeAs3", "space_group": "Pnma", "share_of_atoms": 0.257, "formation_energy_eV_per_atom": -0.557, "structure_is_from": "OQMD"}], "energy_above_that_mixture_meV_per_atom": -25}, "measured": ["Measured at an unlisted temperature: a = 7.028 Å, b = 13.292 Å and c = 6.548 Å (Eisenmann and Klein, Journal of the Less Common Metals, 1991; COD 1008520). The relaxed volume is 1.3% smaller. In the measured cell, the relaxed fractional coordinates put every atom within 0.04 Å of its measured place.", "Measured: volume 30.58 Å³/atom (diffraction)."], "structure": {"cell": {"a": 6.957, "b": 13.291, "c": 6.528}, "sites": [["K", "8j", 0.1662, 0.3575, 0], ["Ge", "4a", 0, 0, 0.25], ["As", "8j", 0.1736, 0.1039, 0]], "relaxed_in": "r²SCAN+rVV10", "before_relaxation": {"source": "a measured one from the Crystallography Open Database", "space_group": "Ibam", "cell": {"a": 7.028, "b": 13.292, "c": 6.548}, "sites": [["K", "8j", 0.163, 0.3556, 0], ["Ge", "4a", 0, 0, 0.25], ["As", "8j", 0.1731, 0.103, 0]]}}, "notes_on_the_results": {"notes": ["Through its 4 As, Ge shares edges with 2 Ge. That count leaves out K.", "The relaxed crystal is itself among the listed phases, one from the Materials Project, and the Materials Project or the COD lists a sample in its space group.", "No moments survive from a start with parallel spins.", "The band gap is indirect, from the zone-boundary point k = (0, 1, 0) to a point near k = (0, 1, 0.32). The least direct gap lies at the zone-boundary point k = (0, 1, 0). Here k is in the reciprocal axes of the conventional cell.", "At its size, the gap in r²SCAN+rVV10 is typically 20 to 40% too narrow, by our tests, and can be under half the real one."]}, "run_times": {"relaxation_and_ground_state": ["r²SCAN+rVV10 single point, 2 runs (10 atoms): 12 s (32 k-points, spin-polarised) and 17 s (128 k-points) on 4 vCPUs (AMD EPYC).", "r²SCAN+rVV10 relaxation (10 atoms, 32 k-points, 5 steps): 18 s on 4 vCPUs (AMD EPYC).", "r²SCAN+rVV10 single point with band energies (10 atoms, 32 k-points, bands at 61 k-points): 8 s on 16 vCPUs (AMD EPYC).", "r²SCAN+rVV10 single point with band energies, 2 runs (10 atoms, 32 k-points): 9 s (bands at 10 k-points) and 13 s (bands at 17 k-points) on 4 vCPUs (AMD EPYC).", "Together these used 6.7 vCPU-minutes."]}}